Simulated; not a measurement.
{"reaction": "Ta(OEt)5 + HF → TaF(OEt)4 + EtOH", "what": "Exchange of OEt in pentaethoxotantalum with HF, in the gas", "ligands": {"OEt": "ethoxo"}, "about": "Each species is calculated as one uncharged molecule in vacuum, in its lowest form found, whatever its form in a real solid, liquid or vapour. Molecules are chosen to fill series, and some have never been made.", "series": ["Exchange of X in TaX5 with HF, in the gas", "Exchange of OEt in Ta(OEt)5 with a co-reactant, in the gas"], "method": {"program": "The DFT code, in Gaussian basis sets, with all electrons and scalar relativity (X2C).", "structures": "Shapes, conformers and spins were searched with the learned potential OrbMol-v2. The lowest few of each spin were then relaxed in PBE0-D3(BJ), which also gave the harmonic vibrations. That used x2c-TZVPPall on C and H, and the energies' basis on other atoms.", "energies": "Single points on those structures, each with a search for lower electronic states, in x2c-TZVPPall (quadruple zeta from K on) with added diffuse functions, and with no counterpoise correction. Open shells are unrestricted, and so is a singlet where that lowers it. Each species has the spin that is lowest in ωB97M-V, which is the main method. ωB97M(2) is a double hybrid.", "CCSD(T)": "On restricted Hartree–Fock orbitals, in x2c-TZVPPall, plus MP2's change on going to x2c-QZVPPall with added diffuse functions. Hf to Hg instead have cc-pwCVTZ-PP and cc-pwCVQZ-PP, with core potentials. The valence is correlated, with any shells just under it, and the rest is frozen. It isn't extrapolated to a complete basis.", "thermal_terms": "An ideal gas at 1 bar, of rigid rotors with PBE0-D3(BJ)'s unscaled harmonic vibrations. The entropy of modes under about 100 cm⁻¹ is damped by Grimme's formula. Only one conformer counts, so entropies and free energies of floppy molecules are rough. All the methods share these terms, and the spin–orbit shift.", "charges_and_bond_orders": "Intrinsic charges and spin populations come from the DFT code's own form of intrinsic atomic orbitals, and bond orders are Wiberg–Mayer indices in similar orbitals.", "spin_orbit_coupling": "Its shift is that of self-consistent two-component PBE0, in a triple-zeta basis with spin–orbit core potentials on heavy atoms. A light degenerate radical has its first-order lowering instead, and a free F, Cl or Br atom has its hydride's shift plus that lowering (an atom's from the DFT code's built-in PBE atom)."}, "check_against_measurements": "This reaction counts as unchecked, as the check had too few cases like it. On 30 measured exchange enthalpies (nearly all the mean, per ligand, of replacing all of a centre's halides, methyls or hydrides with HF or water), ωB97M-V is off by a mean of 5 kJ/mol (11%), and passes the marks that were set beforehand.", "check_of_the_search": "Of 139 random reactions that were searched again, with 2.5 times the effort and other random starts, 0 of 263 species and 2 of 32 saddles came out over 4 kJ/mol lower. The largest fall in a barrier was 41 kJ/mol (13%). The reaction enthalpies moved by a mean of 0.1 kJ/mol (0.04%). That leaves out 1 whose repeat hadn't ended.", "products_less_reactants": {"enthalpy_at_298_K_kJ_per_mol": {"ωB97M-V": -43.6, "PBE0-D3(BJ)": -41.4, "r²SCAN-D4": -46.6, "ωB97M(2)": -39.3, "CCSD(T)": -36.2}, "agreement": "The 5 values agree on its sign. They span 10 kJ/mol, or 24% of ωB97M-V's.", "its_parts_kJ_per_mol": {"ωB97M-V electronic energy": -47.8, "spin–orbit shift": 0.2, "PBE0-D3(BJ) zero-point energy": 7.1, "heating to 298 K": -3.2}, "PBE0-D3(BJ)_entropy_at_298_K_J_per_mol_K": 51, "ωB97M-V_Gibbs_energy_at_1_bar_kJ_per_mol": {"298 K": -59, "500 K": -70, "700 K": -81}, "D3(BJ)_dispersion's_part_of_PBE0's_value_kJ_per_mol": 16.3}, "barrier": {"path": "One step, in the reactant's spin, in which one molecule of the co-reactant binds to the centre, and passes a hydrogen to the leaving ligand's donor atom. No other mechanism was searched, and one may be faster. Any complex of the two reactants isn't calculated here. Where a Lewis acid meets a base such as NH3 or H2O, the barrier from their complex can be higher by 100 kJ/mol or more.", "no_result": "In 32 tries the learned potential OrbMol-v2 found no saddle point that joins these reactants and products. That doesn't show that there is none."}, "species": [{"species": "Ta(OEt)5", "name": "pentaethoxotantalum", "formula": "C10H25O5Ta", "spin": "singlet", "starts_relaxed": {"by the learned potential": 56, "by DFT, until clearly higher": 2}, "in_PBE0-D3(BJ)": {"bonds_to_the_centre": [{"ligand": "OEt", "count": 4, "distances_Å": {"Ta–O": 1.912}, "bond_order": 0.9, "relaxed_force_constant_N_per_m": 333, "ligand's_intrinsic_charge_e": -0.38}, {"ligand": "OEt", "count": 1, "distances_Å": {"Ta–O": 1.892}, "bond_order": 0.94, "relaxed_force_constant_N_per_m": 379, "ligand's_intrinsic_charge_e": -0.35}], "angles_degrees": {"O–Ta–O": [86, 87, 90, 91, 92, 95, 119, 122, 173]}, "centre's_charge_e": {"intrinsic": 1.83, "Bader": 3.01}, "dipole_moment_D": 1.16, "highest_filled_level_eV": -7.57, "orbital_gap_eV": 7.32, "zero_point_energy_kJ_per_mol": 924.0, "entropy_at_298_K_J_per_mol_K": 685, "strongest_harmonic_infrared_bands_[cm⁻¹,km/mol]": [[570, 363], [1106, 243], [1143, 671], [1175, 997], [3126, 249]], "atoms_Å": "Ta 0.000 0.000 0.000; C -3.461 -1.423 0.446; C -2.456 -1.678 -0.654; O -1.619 -0.565 -0.845; H -4.126 -2.281 0.567; H -2.953 -1.248 1.397; H -4.068 -0.545 0.217; H -1.851 -2.560 -0.418; H -2.972 -1.873 -1.600; C 1.082 -3.160 2.527; C -0.114 -2.308 2.164; O 0.096 -1.640 0.961; H 1.972 -2.538 2.639; H 1.277 -3.900 1.750; H 0.904 -3.684 3.469; H -0.306 -1.566 2.950; H -1.010 -2.937 2.079; C -1.713 2.417 2.397; C -0.246 2.201 2.104; O -0.003 0.878 1.699; H -2.312 2.247 1.500; H -2.056 1.730 3.172; H -1.891 3.440 2.739; H 0.352 2.391 3.002; H 0.091 2.895 1.326; C 1.859 -0.206 -3.310; C 2.291 0.387 -1.990; O 1.639 -0.241 -0.913; H 2.072 -1.276 -3.341; H 0.786 -0.065 -3.459; H 2.386 0.276 -4.136; H 3.368 0.259 -1.846; H 2.071 1.461 -1.967; C -0.738 3.084 -2.757; C -1.263 2.503 -1.462; O -0.311 1.687 -0.857; H -1.489 3.729 -3.219; H 0.160 3.677 -2.576; H -0.489 2.288 -3.460; H -2.167 1.909 -1.651; H -1.538 3.313 -0.775"}}, {"species": "HF", "name": "hydrogen fluoride", "formula": "HF", "smiles": "F", "spin": "singlet"}, {"species": "TaF(OEt)4", "name": "tetraethoxofluorotantalum", "formula": "C8H20FO4Ta", "spin": "singlet", "starts_relaxed": {"by the learned potential": 48, "by DFT, until clearly higher": 3}, "in_PBE0-D3(BJ)": {"bonds_to_the_centre": [{"ligand": "F", "count": 1, "distances_Å": {"Ta–F": 1.942}, "bond_order": 0.62, "relaxed_force_constant_N_per_m": 301, "ligand's_intrinsic_charge_e": -0.57}, {"ligand": "OEt", "count": 3, "distances_Å": {"Ta–O": 1.888}, "bond_order": 0.96, "relaxed_force_constant_N_per_m": 374, "ligand's_intrinsic_charge_e": -0.34}, {"ligand": "OEt", "count": 1, "distances_Å": {"Ta–O": 1.869}, "bond_order": 1.03, "relaxed_force_constant_N_per_m": 460, "ligand's_intrinsic_charge_e": -0.29}], "angles_degrees": {"F–Ta–O": [86, 179], "O–Ta–O": [94, 95, 119, 120]}, "centre's_charge_e": {"intrinsic": 1.89, "Bader": 3.05}, "dipole_moment_D": 0.55, "highest_filled_level_eV": -7.87, "orbital_gap_eV": 7.55, "zero_point_energy_kJ_per_mol": 745.5, "entropy_at_298_K_J_per_mol_K": 639, "strongest_harmonic_infrared_bands_[cm⁻¹,km/mol]": [[575, 284], [1141, 656], [1171, 320], [1179, 348], [1244, 278]], "atoms_Å": "Ta 0.000 0.000 0.000; F 0.581 -1.523 1.056; C 3.176 0.880 1.991; C 2.984 0.139 0.689; O 1.804 0.555 0.042; H 3.206 1.958 1.822; H 4.112 0.578 2.465; H 2.358 0.660 2.680; H 3.818 0.336 0.009; H 2.937 -0.939 0.870; C 0.837 -2.991 -2.255; C -0.404 -2.666 -1.457; O -0.543 -1.276 -1.284; H 0.913 -4.068 -2.416; H 1.730 -2.662 -1.721; H 0.812 -2.497 -3.228; H -1.298 -3.024 -1.976; H -0.361 -3.151 -0.476; C -2.757 -1.036 2.503; C -1.492 -0.227 2.672; O -1.129 0.397 1.464; H -2.603 -1.838 1.779; H -3.575 -0.405 2.153; H -3.049 -1.486 3.454; H -1.637 0.560 3.419; H -0.672 -0.870 3.008; C -2.255 3.174 -0.858; C -1.156 2.536 -1.679; O -0.586 1.461 -1.008; H -1.863 3.537 0.093; H -2.690 4.017 -1.400; H -3.045 2.452 -0.648; H -1.551 2.180 -2.637; H -0.370 3.266 -1.900"}}, {"species": "EtOH", "name": "ethanol", "formula": "C2H6O", "smiles": "CCO", "spin": "singlet"}], "run_times": ["search over shapes, conformers and spins, with the learned potential OrbMol-v2, 4 runs (2 to 41 atoms): 10 to 903 s each on 4 vCPUs (AMD EPYC).", "PBE0-D3(BJ) relaxations and vibrations, in the DFT code, 2 runs (34 to 41 atoms): 630 to 757 s each on 16 vCPUs (AMD EPYC).", "single points in four functionals, with PBE0's charges and bond orders, in the DFT code, 2 runs (34 to 41 atoms): 198 to 231 s each on 16 vCPUs (AMD EPYC).", "PBE0-D3(BJ) relaxations and vibrations, in the DFT code, 2 runs (2 to 9 atoms): 4 to 13 s each on 4 vCPUs (AMD EPYC).", "single points in four functionals, with PBE0's charges and bond orders, in the DFT code, 2 runs (2 to 9 atoms): 9 to 28 s each on 4 vCPUs (AMD EPYC).", "PBE0 single points without and with spin–orbit coupling, in the DFT code, 2 runs (34 to 41 atoms): 13 to 17 s each on 16 vCPUs (AMD EPYC).", "CCSD(T) in a triple-zeta basis, and MP2 in a quadruple-zeta one, in the DFT code, 2 runs (34 to 41 atoms): 87 to 208 s each on one H200.", "PBE0 single points without and with spin–orbit coupling, in the DFT code, 2 runs (2 to 9 atoms): 3 to 4 s each on 4 vCPUs (AMD EPYC).", "CCSD(T) in a triple-zeta basis, and MP2 in a quadruple-zeta one, in the DFT code (2 atoms): 3 s on 4 vCPUs (AMD EPYC).", "CCSD(T) in a triple-zeta basis, and MP2 in a quadruple-zeta one, in the DFT code (9 atoms): 7 s on 8 vCPUs (AMD EPYC).", "search for the saddle point, with the learned potential OrbMol-v2 (43 atoms): 2,793 s on 4 vCPUs (AMD EPYC)."]}